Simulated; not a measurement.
{"material": "MgGa₂ on In₂AsP(110)", "family": "metallic compounds on III–V and II–VI semiconductors", "design": {"semiconductor": "In2AsP", "face": "(110)", "contact": "MgGa2"}, "name": "MgGa₂ on In₂AsP(110)", "semiconductor": "In2AsP", "semiconductor_face": "(110)", "contact": "MgGa2", "contact_structure": "relaxed from COD 1523559", "contact_space_group": "P6_3/mmc", "spin": "none, so any magnetic order is left out", "terminating_element": null, "segregated_element": null, "method": "Periodic cells of alternating semiconductor and contact, each with two interfaces and its own orientation of the contact, which takes the strain. The learned potential PET-MAD chose each cell's endings and arrangement. Our DFT code then relaxed all but the semiconductor's middle in r²SCAN (PAW, 480 eV). A barrier joins r²SCAN's Fermi level to the bulk's HSE06 band edges through the electrostatic potential in that middle, with spin–orbit coupling in the valence edge. It and the interface energy are means of the cell's two interfaces. The interface energy is against the bulk semiconductor and the strained contact, whose strain energy is the learned potential's, at the chemical potentials given, which are in the middle of any range that is left free, and against the pure element for any added atoms. That with no reservoir has each cell at the potentials that favour it least, of those that the two crystals allow with the difference between the two mixed elements held as given. A relaxation has settled once its forces are under 0.12 eV/Å and the next step promises under 0.03 eV, or once they are under 0.35 eV/Å and two steps have gained under 0.03 eV.", "check_against_measurements": {"summary": "This method failed its comparison with measurements on such contacts. Against 47 published barriers of cleanly laid contacts on III–V crystals, nearly all pure metals and two on an antimony-covered face, it was 0.30 eV off (root mean square), and 0.19 eV too low on average. The difference between two contacts on one crystal was 0.22 eV off, which is worse than the 0.17 eV of predicting none, though the difference between two semiconductors under one metal did beat that. These compounds, the ordered alloys and interface energies are unchecked. So these values are this method's, and aren't known to be a real contact's.", "properties": {}}, "notes": ["arsenic's chemical potential is against its layers as r²SCAN relaxed them, which lie much further apart than in grey arsenic", "every interface is clean and at 0 K; the search lets the outer 3 to 4 Å of each crystal mix, which for a reactive metal can take up most or all of the contact, as that may be only 11 Å thick", "the search is short and can miss the lowest arrangement, and the barriers have no image lowering or band bending", "the k-mesh is shifted to leave out the zone's centre, so states at a band's very edge aren't sampled; a negative barrier means that the Fermi level lies in the band, and its size is rough", "VASP supplied the band edges' small steps from the k-mesh to the true extrema, and the spin–orbit shift", "the two mixed elements' chemical potentials differ as the energies of formation of InAs and InP do, or as nearly as the contact allows", "In₂AsP is an ordered crystal, which stands for the alloy with equal parts"], "caution": "Some of these results are doubtful; see the notes after them.", "electron_barrier_eV": 0.04, "hole_barrier_eV": 0.71, "hse06_band_gap_eV": 0.75, "interface_energy_J_per_m2": 0.37, "interface_energy_with_no_reservoir_J_per_m2": 0.54, "values_are": "means over the cells", "cells_without_a_result": 0, "barrier_standard_error_eV": 0.18, "barrier_standard_error_is": "from the difference between a cell's two interfaces", "chemical_potentials_against_the_elements_eV": {"In": -0.37, "As": -0.39, "P": -0.37, "Mg": -0.22, "Ga": -0.11}, "cells": [{"contact_face": "(10-11)", "contact_strains_percent": [5.2, -4.2], "area_angstrom2": 102.0, "formula": "As25Ga44In44Mg25P23", "electron_barrier_eV": 0.04, "hole_barrier_eV": 0.71, "interface_energy_J_per_m2": 0.37, "rough_electron_barriers_at_the_semiconductors_upper_and_lower_faces_from_the_field_in_its_middle_eV": [0.22, -0.13], "k_mesh": [4, 2, 1], "largest_force_eV_per_angstrom": 0.063, "relaxation_settled": true, "thickest_mixed_layer_angstrom": 1.8, "contact_atoms": 69, "contact_atoms_over_3.6_angstrom_from_the_semiconductors": 45, "structure_from_the_learned_potential": {"lattice_angstrom": [[-8.496, 0.0, 0.0], [-4.248, -12.002, 0.0], [5.542, 4.82, 37.619]], "species": ["Mg", "Mg", "Mg", "Ga", "Ga", "Ga", "Ga", "Ga", "Mg", "Mg", "Ga", "Ga", "Ga", "Ga", "Ga", "Mg", "Mg", "Mg", "Mg", "P", "Mg", "Ga", "P", "P", "In", "As", "As", "As", "In", "As", "In", "In", "In", "In", "In", "In", "P", "P", "In", "P", "P", "As", "As", "As", "As", "In", "In", "In", "In", "In", "P", "In", "P", "In", "P", "In", "P", "As", "As", "As", "As", "In", "In", "In", "In", "In", "P", "In", "P", "In", "P", "In", "P", "As", "As", "As", "As", "In", "In", "In", "In", "In", "P", "In", "P", "In", "P", "In", "P", "In", "In", "In", "In", "As", "As", "As", "As", "P", "P", "In", "In", "P", "P", "In", "In", "In", "Mg", "In", "As", "In", "As", "As", "As", "As", "Ga", "Ga", "Mg", "Mg", "Ga", "Mg", "Ga", "Ga", "Mg", "Ga", "Ga", "Ga", "Mg", "Ga", "Ga", "Ga", "Ga", "Ga", "Ga", "Ga", "Mg", "Mg", "Mg", "Ga", "Ga", "Ga", "Ga", "Ga", "Ga", "Mg", "Mg", "Mg", "Ga", "Ga", "Ga", "Ga", "Ga", "Ga", "Mg", "Mg", "Mg", "Ga", "Ga", "Ga", "Ga", "Ga", "Ga"], "cartesian_positions_angstrom": [[-2.727, -1.828, -16.151], [-8.068, -10.238, -15.284], [-9.941, -5.767, -15.458], [-8.912, -3.228, -15.117], [-7.321, -7.495, -15.096], [-5.684, -11.571, -14.821], [-5.131, -9.004, -14.406], [-7.98, -1.11, -14.085], [-5.852, -2.999, -14.037], [-11.104, -10.611, -14.063], [-5.35, -6.283, -13.817], [-9.582, -8.016, -13.85], [-3.716, -0.788, -13.727], [-7.733, -5.182, -13.681], [-2.852, -3.266, -13.804], [-7.246, -8.246, -12.345], [-8.733, -3.028, -12.141], [-3.503, -8.212, -12.276], [-9.458, -6.178, -11.788], [-2.554, -4.27, -11.655], [-4.354, -11.813, -11.569], [-8.532, -11.739, -11.552], [-10.664, -10.517, -11.551], [-6.519, -10.457, -11.464], [-5.046, -5.253, -11.299], [-8.48, -1.649, -9.719], [-4.208, -7.441, -9.696], [-8.388, -7.39, -9.7], [-6.273, -3.185, -9.651], [-4.386, -1.31, -9.623], [-2.298, -2.882, -9.461], [-10.475, -8.993, -9.455], [-6.301, -9.066, -9.364], [-8.466, -0.044, -7.496], [-8.477, -5.927, -7.461], [-4.228, -5.954, -7.43], [-2.132, -4.482, -7.458], [-6.345, -4.492, -7.427], [-8.524, -11.936, -7.406], [-10.645, -10.5, -7.417], [-6.342, -10.571, -7.353], [-8.496, -7.501, -5.309], [-4.248, -7.501, -5.309], [-4.248, -1.5, -5.309], [-8.496, -1.5, -5.309], [-10.62, -9.049, -5.309], [-6.372, -9.049, -5.309], [-6.372, -3.048, -5.309], [-2.124, -3.048, -5.309], [-8.496, -5.954, -3.186], [-10.62, -10.502, -3.186], [-4.248, -5.954, -3.186], [-6.372, -10.502, -3.186], [-8.496, -11.955, -3.186], [-6.372, -4.501, -3.186], [-4.248, -11.955, -3.186], [-2.124, -4.501, -3.186], [-8.496, -7.501, -1.062], [-4.248, -7.501, -1.062], [-4.248, -1.5, -1.062], [-8.496, -1.5, -1.062], [-10.62, -9.049, -1.062], [-6.372, -9.049, -1.062], [-6.372, -3.048, -1.062], [-2.124, -3.048, -1.062], [-8.496, -5.954, 1.062], [-10.62, -10.502, 1.062], [-4.248, -5.954, 1.062], [-6.372, -10.502, 1.062], [-8.496, -11.955, 1.062], [-6.372, -4.501, 1.062], [-4.248, -11.955, 1.062], [-2.124, -4.501, 1.062], [-8.496, -7.501, 3.186], [-4.248, -7.501, 3.186], [-4.248, -1.5, 3.186], [-8.496, -1.5, 3.186], [-10.62, -9.049, 3.186], [-6.372, -9.049, 3.186], [-6.372, -3.048, 3.186], [-2.124, -3.048, 3.186], [-8.496, -5.954, 5.309], [-10.62, -10.502, 5.309], [-4.248, -5.954, 5.309], [-6.372, -10.502, 5.309], [-8.496, -11.955, 5.309], [-6.372, -4.501, 5.309], [-4.248, -11.955, 5.309], [-2.124, -4.501, 5.309], [-2.126, -3.051, 7.396], [-10.634, -9.012, 7.388], [-6.374, -9.005, 7.41], [-6.37, -3.051, 7.421], [-4.243, -1.507, 7.43], [-8.503, -1.503, 7.464], [-8.505, -7.47, 7.48], [-4.25, -7.454, 7.484], [-2.118, -4.503, 9.504], [-10.634, -10.485, 9.464], [-8.529, -11.904, 9.507], [-4.277, -11.869, 9.527], [-6.41, -10.451, 9.536], [-6.37, -4.524, 9.532], [-8.494, -5.947, 9.652], [-4.246, -5.996, 9.707], [-2.106, -2.855, 11.445], [-10.665, -9.088, 11.49], [-6.378, -2.998, 11.553], [-4.281, -1.428, 11.639], [-6.379, -9.145, 11.764], [-8.432, -1.263, 11.816], [-8.526, -7.431, 11.875], [-4.243, -7.535, 11.894], [-2.401, -4.619, 13.407], [-12.071, -11.055, 13.324], [-7.052, -10.63, 13.944], [-4.752, -5.945, 13.926], [-10.513, -7.269, 13.851], [-7.61, -6.461, 14.028], [-4.808, -0.765, 14.039], [-9.628, -10.052, 14.033], [-6.787, -4.07, 13.949], [-8.404, -1.755, 14.507], [-3.163, -3.076, 15.101], [-9.028, -4.483, 15.148], [-7.543, -8.503, 15.417], [-4.851, -9.829, 15.576], [-2.368, -0.669, 15.46], [-10.976, -11.702, 15.839], [-5.544, -3.575, 16.078], [-3.782, -7.375, 16.155], [-10.396, -9.116, 16.339], [-3.469, -5.061, 16.958], [-4.824, -1.222, 16.85], [-7.764, -10.724, 17.063], [-9.168, -6.533, 17.043], [-1.748, -2.85, 17.334], [-6.041, -7.969, 17.459], [-7.66, -4.001, 17.478], [-0.502, -0.156, 17.173], [-5.468, -10.175, 18.729], [-6.853, -6.026, 18.848], [-8.349, -1.858, 18.899], [-10.872, -11.328, 18.694], [-3.545, -7.753, 18.976], [-5.09, -3.586, 18.848], [-9.349, -8.898, 18.715], [-2.612, -5.014, 19.41], [-4.084, -0.999, 19.261], [-7.841, -10.627, 19.898], [-9.172, -6.7, 20.023], [-2.184, -2.552, 20.032], [-1.346, -0.136, 21.09], [-6.687, -8.189, 20.666], [-8.284, -4.114, 20.475], [-3.905, -9.976, 20.702], [-4.911, -5.731, 20.632], [-6.379, -1.614, 20.392], [-11.339, -11.924, 22.136], [-4.29, -7.815, 22.096], [-5.806, -3.6, 21.911]]}, "structure_relaxed_in_r2scan": {"lattice_angstrom": [[-8.496, 0.0, 0.0], [-4.248, -12.002, 0.0], [5.526, 4.86, 37.641]], "species": ["Mg", "Mg", "Mg", "Ga", "Ga", "Ga", "Ga", "Ga", "Mg", "Mg", "Ga", "Ga", "Ga", "Ga", "Ga", "Mg", "Mg", "Mg", "Mg", "P", "Mg", "Ga", "P", "P", "In", "As", "As", "As", "In", "As", "In", "In", "In", "In", "In", "In", "P", "P", "In", "P", "P", "As", "As", "As", "As", "In", "In", "In", "In", "In", "P", "In", "P", "In", "P", "In", "P", "As", "As", "As", "As", "In", "In", "In", "In", "In", "P", "In", "P", "In", "P", "In", "P", "As", "As", "As", "As", "In", "In", "In", "In", "In", "P", "In", "P", "In", "P", "In", "P", "In", "In", "In", "In", "As", "As", "As", "As", "P", "P", "In", "In", "P", "P", "In", "In", "In", "Mg", "In", "As", "In", "As", "As", "As", "As", "Ga", "Ga", "Mg", "Mg", "Ga", "Mg", "Ga", "Ga", "Mg", "Ga", "Ga", "Ga", "Mg", "Ga", "Ga", "Ga", "Ga", "Ga", "Ga", "Ga", "Mg", "Mg", "Mg", "Ga", "Ga", "Ga", "Ga", "Ga", "Ga", "Mg", "Mg", "Mg", "Ga", "Ga", "Ga", "Ga", "Ga", "Ga", "Mg", "Mg", "Mg", "Ga", "Ga", "Ga", "Ga", "Ga", "Ga"], "cartesian_positions_angstrom": [[-2.682, -1.843, -16.161], [-8.056, -10.215, -15.298], [-9.937, -5.774, -15.438], [-8.868, -3.251, -15.098], [-7.299, -7.498, -15.102], [-5.684, -11.585, -14.789], [-5.119, -9.005, -14.428], [-7.955, -1.112, -14.094], [-5.843, -3.011, -14.033], [-11.041, -10.638, -14.019], [-5.295, -6.307, -13.872], [-9.575, -8.038, -13.859], [-3.681, -0.76, -13.763], [-7.713, -5.19, -13.643], [-2.817, -3.27, -13.817], [-7.245, -8.264, -12.369], [-8.737, -3.036, -12.15], [-3.504, -8.228, -12.3], [-9.476, -6.166, -11.798], [-2.584, -4.276, -11.66], [-4.38, -11.82, -11.587], [-8.549, -11.735, -11.592], [-10.694, -10.526, -11.5], [-6.54, -10.461, -11.449], [-5.093, -5.227, -11.349], [-8.494, -1.642, -9.704], [-4.235, -7.423, -9.704], [-8.398, -7.38, -9.7], [-6.293, -3.203, -9.638], [-4.4, -1.325, -9.648], [-2.31, -2.893, -9.477], [-10.496, -8.981, -9.456], [-6.314, -9.064, -9.363], [-8.476, -0.04, -7.507], [-8.489, -5.927, -7.467], [-4.238, -5.962, -7.443], [-2.145, -4.481, -7.451], [-6.354, -4.501, -7.408], [-8.537, -11.953, -7.436], [-10.651, -10.497, -7.41], [-6.358, -10.573, -7.346], [-8.496, -7.501, -5.309], [-4.248, -7.501, -5.309], [-4.248, -1.5, -5.309], [-8.496, -1.5, -5.309], [-10.62, -9.049, -5.309], [-6.372, -9.049, -5.309], [-6.372, -3.048, -5.309], [-2.124, -3.048, -5.309], [-8.496, -5.954, -3.186], [-10.62, -10.502, -3.186], [-4.248, -5.954, -3.186], [-6.372, -10.502, -3.186], [-8.496, -11.955, -3.186], [-6.372, -4.501, -3.186], [-4.248, -11.955, -3.186], [-2.124, -4.501, -3.186], [-8.496, -7.501, -1.062], [-4.248, -7.501, -1.062], [-4.248, -1.5, -1.062], [-8.496, -1.5, -1.062], [-10.62, -9.049, -1.062], [-6.372, -9.049, -1.062], [-6.372, -3.048, -1.062], [-2.124, -3.048, -1.062], [-8.496, -5.954, 1.062], [-10.62, -10.502, 1.062], [-4.248, -5.954, 1.062], [-6.372, -10.502, 1.062], [-8.496, -11.955, 1.062], [-6.372, -4.501, 1.062], [-4.248, -11.955, 1.062], [-2.124, -4.501, 1.062], [-8.496, -7.501, 3.186], [-4.248, -7.501, 3.186], [-4.248, -1.5, 3.186], [-8.496, -1.5, 3.186], [-10.62, -9.049, 3.186], [-6.372, -9.049, 3.186], [-6.372, -3.048, 3.186], [-2.124, -3.048, 3.186], [-8.496, -5.954, 5.309], [-10.62, -10.502, 5.309], [-4.248, -5.954, 5.309], [-6.372, -10.502, 5.309], [-8.496, -11.955, 5.309], [-6.372, -4.501, 5.309], [-4.248, -11.955, 5.309], [-2.124, -4.501, 5.309], [-2.127, -3.045, 7.395], [-10.638, -9.009, 7.398], [-6.378, -9.004, 7.414], [-6.373, -3.057, 7.44], [-4.25, -1.512, 7.42], [-8.502, -1.502, 7.457], [-8.51, -7.467, 7.476], [-4.256, -7.451, 7.476], [-2.124, -4.492, 9.492], [-10.638, -10.488, 9.463], [-8.544, -11.914, 9.506], [-4.28, -11.869, 9.532], [-6.422, -10.466, 9.516], [-6.376, -4.53, 9.554], [-8.506, -5.942, 9.659], [-4.244, -6.002, 9.719], [-2.11, -2.834, 11.433], [-10.638, -9.086, 11.486], [-6.399, -3.023, 11.617], [-4.305, -1.438, 11.632], [-6.406, -9.157, 11.748], [-8.443, -1.256, 11.834], [-8.534, -7.422, 11.879], [-4.248, -7.572, 11.865], [-2.543, -4.617, 13.33], [-12.083, -11.057, 13.35], [-7.024, -10.633, 13.92], [-4.816, -5.999, 13.886], [-10.542, -7.233, 13.854], [-7.65, -6.474, 14.062], [-4.765, -0.737, 14.03], [-9.595, -10.045, 14.047], [-6.8, -4.069, 14.079], [-8.437, -1.782, 14.543], [-3.042, -3.025, 15.055], [-9.182, -4.553, 15.115], [-7.581, -8.517, 15.451], [-4.891, -9.825, 15.557], [-2.365, -0.603, 15.502], [-10.962, -11.716, 15.837], [-5.403, -3.563, 16.111], [-3.822, -7.387, 16.104], [-10.4, -9.112, 16.324], [-3.41, -5.123, 16.984], [-4.761, -1.186, 16.846], [-7.764, -10.697, 17.116], [-9.125, -6.566, 17.027], [-1.687, -2.908, 17.349], [-6.034, -7.972, 17.44], [-7.545, -4.009, 17.431], [-0.497, -0.14, 17.19], [-5.476, -10.16, 18.768], [-6.838, -6.031, 18.845], [-8.31, -1.847, 18.896], [-10.852, -11.336, 18.703], [-3.553, -7.735, 18.914], [-5.061, -3.577, 18.886], [-9.391, -8.92, 18.734], [-2.614, -5.008, 19.436], [-4.109, -1.004, 19.28], [-7.826, -10.629, 19.927], [-9.155, -6.689, 19.992], [-2.169, -2.514, 20.042], [-1.312, -0.114, 21.141], [-6.7, -8.177, 20.679], [-8.252, -4.109, 20.469], [-3.882, -9.933, 20.684], [-4.9, -5.728, 20.634], [-6.35, -1.635, 20.412], [-11.325, -11.868, 22.133], [-4.297, -7.786, 22.098], [-5.797, -3.628, 21.94]]}}], "notes_on_the_results": {"notes": ["at electron barriers under 0.10 eV the Fermi level is inside r²SCAN's own conduction band, whose electrons may hold the barrier up", "in its cell the two crystals have mixed, so the interface isn't abrupt: the barrier there is that of the mixed layer found, and not of the contact's own crystal and face, and the interface energy includes the heat of that reaction, as far as this thin cell and short search let it go", "the search could add or remove atoms at the chemical potentials given, as if from a reservoir, and the interface energy includes what that gained; had the two crystals been their only source, with pure elements left over or the alloy's proportions shifted, the same cells would give 0.54 J/m², or less if those elements reacted in turn"]}, "run_times": ["structure search with the learned potential PET-MAD (161 atoms): 874 s on 16 vCPUs (AMD EPYC).", "r²SCAN relaxation in our DFT code (161 atoms): 258 s on 16 vCPUs (AMD EPYC).", "r²SCAN single point in our DFT code (161 atoms): 655 s on 16 vCPUs (AMD EPYC)."]}